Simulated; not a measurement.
{"formula": "FrK2I3", "space_group": "P-3m1", "property": "band gap", "method": {"name": "HSE06, without phonons or spin–orbit coupling, but for the values that name the coupling", "program": "dft"}, "notes": ["The change that spin–orbit coupling makes to the gap is from HSE06 made self-consistent with it.", "The remaining notes are on the crystal's structure and ground state.", "Nearly all the compounds of Fr from which the hull is built are copies of like elements' compounds, so a missing competing phase is likelier than usual."], "values": {"band_gap_eV": 4.69, "gap_type": "direct", "valence_top_at": "Γ", "conduction_bottom_at": "Γ", "least_direct_gap_eV": 4.69, "band_gap_with_spin_orbit_eV": 4.34, "least_direct_gap_with_spin_orbit_eV": 4.34}, "structure": {"cell": {"a": 5.094, "c": 12.808}, "sites": [["Fr", "1a", 0, 0, 0], ["K", "2d", "1/3", "2/3", 0.3475], ["I", "1b", 0, 0, 0.5], ["I", "2d", "1/3", "2/3", 0.8042]], "relaxed_in": "r²SCAN+rVV10", "starting_structure": "a guess, made by putting other elements into another crystal's structure, with its cell estimated from like compounds, by learned potentials and a fit to DFT's volumes"}, "ground_state": {"method": "r²SCAN+rVV10", "program": "dft", "energy_above_hull_meV_per_atom": 27, "band_gap_eV": 4.18, "band_gap_with_spin_orbit_eV": 3.86, "magnetic_order": "none"}, "notes_on_the_results": {"on_the_method": {"known_error": "In our tests on ten ionic halides to which it gave 4 to 6 eV, HSE06 was 1.1 to 2.6 eV narrower than the measured band gap."}}, "run_times": {"this_property": ["HSE06 single point with band energies (6 atoms, 36 k-points, bands at 3 k-points): 33 s on 16 vCPUs (Intel Xeon).", "HSE06 single point (6 atoms, 36 k-points): 9 s on 16 vCPUs (AMD EPYC).", "HSE06+SOC single point (6 atoms, 36 k-points): 3.3 min on 32 vCPUs (Intel Xeon).", "Together these used 1.9 vCPU-hours."]}}